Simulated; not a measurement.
{"formula": "SrF4", "space_group": "C2/m", "property": "refractive index and optical absorption", "method": {"name": "r²SCAN by independent particles, moved to HSE06's gap, without excitons, local fields, phonons or spin–orbit coupling", "program": "dft", "known_error": "In our tests on 54 crystals with direct gaps over 1.2 eV, it missed the refractive index measured below the gap by 3% on average, while Abbe numbers were about a quarter too high, and absorption near the edge was often only half the measured."}, "notes": ["The onsets share the error of HSE06's gap. In our tests on 150 semiconductors to which it gave 1 to 4 eV, HSE06 missed the measured gap by 0.3 eV on average, and was up to about 1 eV too narrow in ionic ones.", "Coordinates of k are in the reciprocal axes of the conventional cell.", "The remaining notes are on the crystal's structure and ground state.", "The gap of a halide in r²SCAN is typically 25 to 35% too narrow, by our tests."], "structure": {"cell": {"a": 7.038, "b": 4.04, "c": 5.412, "beta": 116.79}, "sites": [["Sr", "2a", 0, 0, 0], ["F", "4i", 0.2731, 0, 0.8331], ["F", "4i", 0.4336, 0, 0.5798]], "relaxed_in": "r²SCAN", "starting_structure": "a calculated one from the Open Quantum Materials Database"}, "values": {"refractive_index_at_long_wavelengths": 1.77, "electronic_permittivity": 3.38, "refractive_index_at_589_nm": 1.87, "refractive_index_at_589_nm_by_polarisation": {"at 57° from a": 1.41, "along b": 1.44, "at 30° from c": 2.77}, "birefringence_at_long_wavelengths": 1.079, "birefringence_at_589_nm": 1.36, "abbe_number": 9.2, "onset_of_direct_absorption_at_1_per_μm_eV": 3.79, "onset_above_band_gap_eV": 0.02, "onset_of_direct_absorption_at_10_per_μm_eV": 3.79, "direct_absorption_at_589_nm_per_μm": 0, "efficiency_of_an_ideal_solar_cell_0.5_μm_thick_by_direct_absorption_percent": 0.3}, "ground_state": {"method": "r²SCAN", "program": "dft", "energy_above_hull_meV_per_atom": 78, "magnetic_order": "none"}, "notes_on_the_results": {"notes": ["Every transition is moved up by 1.30 eV, which makes the least direct gap 3.79 eV, as in HSE06. The band gap in HSE06 is 3.76 eV, and without phonons nothing is absorbed between the two.", "The transition across r²SCAN's least direct gap, at the zone-boundary point k = (0, 0, 0.5), is allowed: its Kane energy 2|p|²/m is 1.59 eV, as a mean over polarisations.", "Some polarisation reaches 1 per μm at 3.79 eV, and at 3.98 eV all of them do, a spread of 0.20 eV. The first polarisation lies at 29° from c and the last at 56° from a, 90° apart.", "Up to 11 eV, the mean ε₂, smoothed by 0.1 eV, has peaks of 18 at 4.0 eV and 4.0 at 10.1 eV.", "The mean indices, the absorption, its onsets and the efficiency are from n and k averaged over the three principal polarisations, whose permittivities are the eigenvalues of the complex tensor. The electronic permittivity is the mean of those eigenvalues in the static limit, and so needn't be the mean index squared.", "At photon energies where a polarisation has a negative ε₁ and an ε₂ under 0.05, it reflects light and hardly absorbs it, so its k counts as zero in the absorption, the onsets and the efficiency.", "The remaining notes are on the crystal's structure and ground state.", "The crystal's relaxation began in space group P-1 with 10 atoms in the primitive cell, and ended within 0.03 Å of the higher symmetry of space group C2/m."]}, "run_times": {"this_property": ["HSE06 single point with band energies (5 atoms, 144 k-points, bands at 11 k-points): 11 s on 16 vCPUs (AMD EPYC).", "r²SCAN single point with independent-particle optics, 2 runs (5 atoms, 240 k-points): 7 s (1 k-point for the optics, 13 empty bands) and 65 s (21 empty bands, k·p interpolation between the k-points) on 4 vCPUs (AMD EPYC).", "Together these used 7.7 vCPU-minutes."]}}